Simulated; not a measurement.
{"series": "H replaced by X (2.4 per nm², or 1/2 for each (1×1) cell of the unreconstructed face), on Si(110), with one H on each top Si atom", "what_changes": "the halogen X", "about": "These values are gathered from the members' own records, and the series may have further members that aren't given here. A pair of members is compared in the methods that have both. The methods disagree on it if two put it in opposite orders, each by more than any stated margin, and it's otherwise too close to tell if one is within that margin. Signs are counted likewise. A percentage is null where the mean size is within the margin. Agreement between methods doesn't show that they're right.", "quantities": [{"quantity": "the mean energy of H(surface) + HX(g) → X(surface) + H₂(g), in eV", "methods_and_checks": ["r²SCAN+rVV10, on the lowest structures that a search on learned potentials and DFT's relaxations found. A mean or a change counts from the starting surface. RPBE, rev-vdW-DF2 and HSE06 are single points on the r²SCAN+rVV10 structures and lattice, and of those only rev-vdW-DF2 has dispersion. The cell keeps the untreated lattice, so a modified layer can be strained. Energies have no zero-point, thermal or spin–orbit terms, and none is a barrier. Against measurements, r²SCAN+rVV10 overbound atoms on metals by a mean 12% of their bonds (28% for halogens), where RPBE erred by 5%, and its shifts of levels were off by 38%. Both missed our marks. No binding energy was checked on a semiconductor."], "members": [{"member": "F", "note": "The added atoms lie on the surface, and break none of its back bonds.", "r²SCAN+rVV10": -1.02, "RPBE": -0.84, "rev-vdW-DF2": -0.99, "HSE06": -0.82}, {"member": "Cl", "note": "The added atoms lie on the surface, and break none of its back bonds.", "r²SCAN+rVV10": -0.83, "RPBE": -0.55, "rev-vdW-DF2": -0.83, "HSE06": -0.61}, {"member": "Br", "note": "The added atoms lie on the surface, and break none of its back bonds.", "r²SCAN+rVV10": -0.89, "RPBE": -0.56, "rev-vdW-DF2": -0.88, "HSE06": -0.64}, {"member": "I", "note": "The added atoms lie on the surface, and break none of its back bonds.", "r²SCAN+rVV10": -0.89, "RPBE": -0.5, "rev-vdW-DF2": -0.88, "HSE06": -0.62}], "agreement": {"margin": 0.03, "all methods": {"on_each_member's_sign": {"agree": 4, "disagree": 0}, "on_each_pair's_order": {"agree": 3, "disagree": 1, "too_close_to_tell": 2}}, "RPBE against r²SCAN+rVV10": {"on_each_member's_sign": {"agree": 4, "disagree": 0}, "on_each_pair's_order": {"agree": 3, "disagree": 1, "too_close_to_tell": 2}, "mean_difference": 0.295, "mean_absolute_difference_as_percent_of_the_mean_size": 32.5, "mean_absolute_difference_in_changes_between_members_as_percent_of_their_mean_size": 119.3}, "rev-vdW-DF2 against r²SCAN+rVV10": {"on_each_member's_sign": {"agree": 4, "disagree": 0}, "on_each_pair's_order": {"agree": 5, "disagree": 0, "too_close_to_tell": 1}, "mean_difference": 0.0125, "mean_absolute_difference_as_percent_of_the_mean_size": 1.4, "mean_absolute_difference_in_changes_between_members_as_percent_of_their_mean_size": 15.8}, "HSE06 against r²SCAN+rVV10": {"on_each_member's_sign": {"agree": 4, "disagree": 0}, "on_each_pair's_order": {"agree": 3, "disagree": 0, "too_close_to_tell": 3}, "mean_difference": 0.235, "mean_absolute_difference_as_percent_of_the_mean_size": 25.9, "mean_absolute_difference_in_changes_between_members_as_percent_of_their_mean_size": 42.1}}}, {"quantity": "the rise of the vacuum level over the slab's inside, in eV", "methods_and_checks": ["r²SCAN+rVV10, on the lowest structures that a search on learned potentials and DFT's relaxations found. A mean or a change counts from the starting surface. RPBE, rev-vdW-DF2 and HSE06 are single points on the r²SCAN+rVV10 structures and lattice, and of those only rev-vdW-DF2 has dispersion. The cell keeps the untreated lattice, so a modified layer can be strained. Energies have no zero-point, thermal or spin–orbit terms, and none is a barrier. Against measurements, r²SCAN+rVV10 overbound atoms on metals by a mean 12% of their bonds (28% for halogens), where RPBE erred by 5%, and its shifts of levels were off by 38%. Both missed our marks. No binding energy was checked on a semiconductor."], "members": [{"member": "F", "r²SCAN+rVV10": 0.42, "RPBE": 0.4, "rev-vdW-DF2": 0.42, "HSE06": 0.45}, {"member": "Cl", "r²SCAN+rVV10": 0.47, "RPBE": 0.45, "rev-vdW-DF2": 0.46, "HSE06": 0.5}, {"member": "Br", "r²SCAN+rVV10": 0.46, "RPBE": 0.43, "rev-vdW-DF2": 0.44, "HSE06": 0.49}, {"member": "I", "r²SCAN+rVV10": 0.4, "RPBE": 0.37, "rev-vdW-DF2": 0.37, "HSE06": 0.43}], "agreement": {"margin": 0.03, "all methods": {"on_each_member's_sign": {"agree": 4, "disagree": 0}, "on_each_pair's_order": {"agree": 3, "disagree": 0, "too_close_to_tell": 3}}, "RPBE against r²SCAN+rVV10": {"on_each_member's_sign": {"agree": 4, "disagree": 0}, "on_each_pair's_order": {"agree": 3, "disagree": 0, "too_close_to_tell": 3}, "mean_difference": -0.025, "mean_absolute_difference_as_percent_of_the_mean_size": 5.7, "mean_absolute_difference_in_changes_between_members_as_percent_of_their_mean_size": 16.0}, "rev-vdW-DF2 against r²SCAN+rVV10": {"on_each_member's_sign": {"agree": 4, "disagree": 0}, "on_each_pair's_order": {"agree": 3, "disagree": 0, "too_close_to_tell": 3}, "mean_difference": -0.015, "mean_absolute_difference_as_percent_of_the_mean_size": 3.4, "mean_absolute_difference_in_changes_between_members_as_percent_of_their_mean_size": 40.0}, "HSE06 against r²SCAN+rVV10": {"on_each_member's_sign": {"agree": 4, "disagree": 0}, "on_each_pair's_order": {"agree": 4, "disagree": 0, "too_close_to_tell": 2}, "mean_difference": 0.03, "mean_absolute_difference_as_percent_of_the_mean_size": 6.9, "mean_absolute_difference_in_changes_between_members_as_percent_of_their_mean_size": 0.0}}}, {"quantity": "the energy to take off SiX(g), in eV", "methods_and_checks": ["r²SCAN+rVV10. Each value is one local removal from the lowest structure that a search found, with ligands from within 5 Å. What stays behind was only relaxed, so a value is an upper bound, and can jump by several eV between members with the atom that was within reach and how well its hole heals. All the methods share those structures, so their agreement doesn't make such a jump a trend in etching. None has been checked against a measurement. RPBE, rev-vdW-DF2 and HSE06 are single points on the r²SCAN+rVV10 structures and lattice, and of those only rev-vdW-DF2 has dispersion. The cell keeps the untreated lattice, so a modified layer can be strained. Energies have no zero-point, thermal or spin–orbit terms, and none is a barrier."], "members": [{"member": "F", "note": "Bonds cut: 3 Si–Si. It had 1 of its 1 ligand already. Its own record lists a doubt.", "r²SCAN+rVV10": 5.66, "RPBE": 4.61, "rev-vdW-DF2": 5.12, "HSE06": 5.48}, {"member": "Cl", "note": "Bonds cut: 3 Si–Si. It had 1 of its 1 ligand already. Its own record lists a doubt.", "r²SCAN+rVV10": 5.72, "RPBE": 4.49, "rev-vdW-DF2": 5.22, "HSE06": 5.46}, {"member": "Br", "note": "Bonds cut: 3 Si–Si. It had 1 of its 1 ligand already. Its own record lists a doubt.", "r²SCAN+rVV10": 5.72, "RPBE": 4.44, "rev-vdW-DF2": 5.23, "HSE06": 5.44}, {"member": "I", "note": "Bonds cut: 3 Si–Si. It had 1 of its 1 ligand already. Its own record lists a doubt.", "r²SCAN+rVV10": 5.74, "RPBE": 4.38, "rev-vdW-DF2": 5.25, "HSE06": 5.42}], "agreement": {"margin": 0.03, "all methods": {"on_each_member's_sign": {"agree": 4, "disagree": 0}, "on_each_pair's_order": {"agree": 0, "disagree": 3, "too_close_to_tell": 3}}, "RPBE against r²SCAN+rVV10": {"on_each_member's_sign": {"agree": 4, "disagree": 0}, "on_each_pair's_order": {"agree": 0, "disagree": 3, "too_close_to_tell": 3}, "mean_difference": -1.23, "mean_absolute_difference_as_percent_of_the_mean_size": 21.5, "mean_absolute_difference_in_changes_between_members_as_percent_of_their_mean_size": 408.3}, "rev-vdW-DF2 against r²SCAN+rVV10": {"on_each_member's_sign": {"agree": 4, "disagree": 0}, "on_each_pair's_order": {"agree": 3, "disagree": 0, "too_close_to_tell": 3}, "mean_difference": -0.505, "mean_absolute_difference_as_percent_of_the_mean_size": 8.8, "mean_absolute_difference_in_changes_between_members_as_percent_of_their_mean_size": 66.7}, "HSE06 against r²SCAN+rVV10": {"on_each_member's_sign": {"agree": 4, "disagree": 0}, "on_each_pair's_order": {"agree": 0, "disagree": 2, "too_close_to_tell": 4}, "mean_difference": -0.26, "mean_absolute_difference_as_percent_of_the_mean_size": 4.6, "mean_absolute_difference_in_changes_between_members_as_percent_of_their_mean_size": 183.3}}}, {"quantity": "the energy to take off SiX₂(g), in eV", "methods_and_checks": ["r²SCAN+rVV10. Each value is one local removal from the lowest structure that a search found, with ligands from within 5 Å. What stays behind was only relaxed, so a value is an upper bound, and can jump by several eV between members with the atom that was within reach and how well its hole heals. All the methods share those structures, so their agreement doesn't make such a jump a trend in etching. None has been checked against a measurement. RPBE, rev-vdW-DF2 and HSE06 are single points on the r²SCAN+rVV10 structures and lattice, and of those only rev-vdW-DF2 has dispersion. The cell keeps the untreated lattice, so a modified layer can be strained. Energies have no zero-point, thermal or spin–orbit terms, and none is a barrier."], "members": [{"member": "F", "note": "Bonds cut: 3 Si–Si and 1 Si–F. It had 1 of its 2 ligands, and took 1 from other atoms.", "r²SCAN+rVV10": 4.74, "RPBE": 3.77, "rev-vdW-DF2": 4.34, "HSE06": 4.49}, {"member": "Cl", "note": "Bonds cut: 3 Si–Si, 1 Si–H and 2 Si–Cl. It had none of its 2 ligands, and took 2 from other atoms.", "r²SCAN+rVV10": 5.3, "RPBE": 3.96, "rev-vdW-DF2": 4.91, "HSE06": 4.9}, {"member": "Br", "note": "Bonds cut: 3 Si–Si, 1 Si–H and 2 Si–Br. It had none of its 2 ligands, and took 2 from other atoms.", "r²SCAN+rVV10": 5.38, "RPBE": 3.93, "rev-vdW-DF2": 4.98, "HSE06": 4.93}, {"member": "I", "note": "Bonds cut: 3 Si–Si and 1 Si–I. It had 1 of its 2 ligands, and took 1 from other atoms. Its own record lists a doubt.", "r²SCAN+rVV10": 5.62, "RPBE": 3.91, "rev-vdW-DF2": 5.1, "HSE06": 5.18}], "agreement": {"margin": 0.03, "all methods": {"on_each_member's_sign": {"agree": 4, "disagree": 0}, "on_each_pair's_order": {"agree": 3, "disagree": 1, "too_close_to_tell": 2}}, "RPBE against r²SCAN+rVV10": {"on_each_member's_sign": {"agree": 4, "disagree": 0}, "on_each_pair's_order": {"agree": 3, "disagree": 1, "too_close_to_tell": 2}, "mean_difference": -1.37, "mean_absolute_difference_as_percent_of_the_mean_size": 26.0, "mean_absolute_difference_in_changes_between_members_as_percent_of_their_mean_size": 85.7}, "rev-vdW-DF2 against r²SCAN+rVV10": {"on_each_member's_sign": {"agree": 4, "disagree": 0}, "on_each_pair's_order": {"agree": 6, "disagree": 0}, "mean_difference": -0.427, "mean_absolute_difference_as_percent_of_the_mean_size": 8.1, "mean_absolute_difference_in_changes_between_members_as_percent_of_their_mean_size": 14.3}, "HSE06 against r²SCAN+rVV10": {"on_each_member's_sign": {"agree": 4, "disagree": 0}, "on_each_pair's_order": {"agree": 5, "disagree": 0, "too_close_to_tell": 1}, "mean_difference": -0.385, "mean_absolute_difference_as_percent_of_the_mean_size": 7.3, "mean_absolute_difference_in_changes_between_members_as_percent_of_their_mean_size": 23.5}}}]}